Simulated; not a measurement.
{"material": "amorphous SiO₂/largely crystalline HfO₂ with an oxide layer of 75% Ho and 25% Gd", "family": "dipole layers between amorphous silica and largely crystalline hafnia", "design": {"dopant": "Ho", "codopant": "Gd", "share": 25}, "added_cations_1e14_per_cm2": {"Gd": 1.81, "Ho": 5.44}, "method": "Learned potentials made this structure. NEP89 quenched the two films, and PET-MAD relaxed them, and then, with every mass set to 25 u, melted the middle of the stack at 5000 K, held it at 3200 K for 4.5 ps, cooled it to 1400 K in 9 ps and then to 100 K, and relaxed it. r²SCAN in VASP at 420 eV (PAW, Γ point, dipole correction) then relaxed it for up to 12 steps, towards 0.12 eV/Å. Atoms tagged 0 stayed where the potentials put them, and those tagged 2 moved as one body. A threshold shift is the vacuum step of a blank, which is the same stack with a layer of HfO₂, less this stack's. The learned potential is poor for open 4f shells, so it melted Y in place of Gd, and only the DFT relaxation tells the two apart. There Gd is trivalent, with its 4f electrons held in the core, so their levels are left out of the gap. The learned potential is poor for open 4f shells, so it melted Y in place of Ho, and only the DFT relaxation tells the two apart. There Ho is trivalent, with its 4f electrons held in the core, so their levels are left out of the gap. Our DFT code has no PAW file of Eu, Gd or Yb with 4f in the core, so VASP calculated these cells. The undoped ones are our DFT code's.", "check_against_measurements": "This method missed its check: for six elements, differences between mean shifts were 0.32 V off, where 0.25 was allowed and predicting no change gives 0.44. That supports a large change's direction, and not its size. The other quantities are unchecked. Measured with Gd alone, in other stacks: about −0.35 V from a cap of unknown dose, though +0.11 V without the gate's silicon overlayer (Caraveo-Frescas et al., Applied Physics Letters, 2012). No measured shift was compared for Ho.", "limits": "There is no silicon channel, gate metal or fixed charge, and the layer was put at the interface by hand. The potentials have no explicit long-range electrostatics. PET-MAD's energies favour large dipoles more than r²SCAN's do, so it probably exaggerates differences between layers. The slab's free faces can set its gap. The melt's height is fixed by an assumed volume for each oxide, which the added thickness mostly repeats.", "note": "This is one small glass. Its step scatters from glass to glass by 0.6 to 1.2 V, depending on the layer, so only the mean of many is a prediction. A state's shares are of its weight inside VASP's PAW spheres, and another division would give other shares.", "caution": "Some of these results are doubtful; see the notes after them.", "zero_of_the_shifts": "The blank only adds HfO₂ to HfO₂, which should shift nothing, yet its vacuum step lies 0.26 ± 0.05 V from that of the stack with no layer, for an unknown cause. So the zero of these shifts is unsure by about that much, and those from the blank were mostly more negative than the measured ones. This layer's mean shift is negative from the blank and positive from the stack with no layer, so the calculation doesn't show which way it moves a threshold.", "threshold_shift_of_all_cells_V": {"mean": -0.245, "standard_error": 0.076, "cells": 127, "mean_from_the_stack_with_no_layer": 0.015}, "r2SCAN": {"vacuum_step_hafnia_less_silica_eV": 0.001, "slab_gap_eV": 3.53, "highest_filled_state_shares": {"Si": 0.0, "O": 0.93, "Hf": 0.07, "Ho": 0.0, "Gd": 0.0}, "lowest_empty_state_shares": {"Si": 0.07, "O": 0.3, "Hf": 0.11, "Ho": 0.45, "Gd": 0.08}, "threshold_shift_V": -1.796, "largest_force_left_eV_per_angstrom": 0.162, "dopants": {"Gd": {"effective_coordination_number": 5.47, "oxygen_bond_angstrom": 2.323, "share_of_its_oxygens_on_Si": 0.67, "share_of_its_oxygens_on_Hf": 0.33}, "Ho": {"effective_coordination_number": 4.8, "oxygen_bond_angstrom": 2.223, "share_of_its_oxygens_on_Si": 0.4, "share_of_its_oxygens_on_Hf": 0.6}}, "Si_O_Si_bridges": 41, "oxygens_on_one_Si": 14, "O_O_bonds": 0}, "structure_from_the_learned_potentials": {"cell_angstrom": [10.5, 10.5, 29.0], "elements": "Si O O Si O O Si O O O O O O O O O O O Si Si O Si O O O O Si Si O O Si O O Si Si O Si O Si Si O O O O Si Si O O O O O O O Si Si O O O Si Si Si O O Si O O O Si O O O Si O O O O Hf O O O O Hf O O O O Hf O O O O O O Hf O Hf O O Hf O O O O Hf Hf Hf Hf Hf O Hf Hf Hf Hf O Hf Hf Hf O Hf O O O O Hf O Hf O O O O O O O O O O Hf O O Hf O Hf O O O O O O Ho O Gd O O Ho Ho O O O Ho O Ho Ho Gd O", "tags": "00100110100011011001000010011011101100100111100001101101110010010111010111121121111211222212122221221222112121112122112211122111221212221122211211111111111111111111", "positions_angstrom": [[9.808, 4.388, 6.037], [6.827, 3.411, 7.83], [6.112, 3.846, 14.315], [0.954, 9.727, 6.484], [6.502, 7.398, 5.488], [5.02, 6.737, 9.93], [2.955, 4.46, 9.151], [2.878, 5.903, 8.393], [8.606, 7.509, 9.844], [0.759, 0.532, 5.498], [5.803, 4.938, 6.04], [9.678, 7.114, 7.492], [5.512, 5.747, 12.282], [3.38, 2.101, 11.472], [9.866, 4.404, 7.651], [3.148, 8.362, 9.312], [2.574, 0.22, 15.68], [4.779, 7.23, 7.325], [6.358, 0.833, 6.472], [7.284, 0.712, 10.421], [8.28, 4.0, 5.642], [10.03, 7.358, 5.929], [0.396, 3.266, 5.544], [7.738, 0.859, 7.371], [6.081, 4.276, 10.277], [0.888, 8.255, 5.803], [6.811, 3.658, 6.234], [10.082, 7.197, 10.519], [2.663, 9.961, 11.323], [4.859, 0.7, 7.188], [10.445, 4.317, 9.179], [7.781, 8.784, 13.281], [1.344, 3.47, 12.538], [3.263, 0.778, 7.622], [5.832, 3.194, 9.082], [3.433, 4.846, 10.704], [3.914, 7.117, 8.668], [10.159, 9.804, 7.506], [2.854, 2.936, 12.776], [6.037, 6.415, 6.683], [4.265, 3.652, 8.649], [9.254, 2.971, 13.925], [6.211, 1.739, 9.687], [1.519, 3.776, 9.1], [4.996, 5.333, 10.796], [0.844, 1.93, 6.349], [7.196, 6.24, 7.842], [6.655, 10.052, 5.491], [10.175, 5.834, 5.362], [0.939, 1.259, 10.704], [0.185, 5.812, 9.911], [2.39, 1.992, 6.912], [0.669, 8.379, 10.226], [2.48, 0.985, 10.65], [7.415, 8.677, 5.885], [9.943, 7.004, 12.126], [9.551, 3.508, 10.203], [3.204, 0.912, 9.21], [9.21, 0.554, 8.018], [8.287, 7.394, 8.26], [2.47, 1.851, 15.467], [6.299, 2.237, 5.627], [8.869, 8.301, 5.241], [2.237, 8.509, 10.671], [10.222, 1.77, 7.549], [7.764, 1.322, 11.867], [6.514, 9.842, 10.809], [5.117, 4.938, 13.758], [7.6, 8.695, 7.528], [8.726, 0.506, 9.593], [2.43, 9.941, 7.152], [10.365, 3.523, 14.987], [2.726, 8.173, 15.802], [8.212, 0.362, 17.898], [3.186, 2.828, 16.481], [6.25, 9.043, 23.748], [6.137, 4.205, 18.796], [4.209, 3.21, 18.989], [2.752, 9.046, 23.75], [6.239, 0.105, 19.894], [9.781, 7.882, 19.723], [9.767, 8.426, 13.828], [9.472, 3.555, 16.353], [4.497, 6.64, 21.745], [0.452, 5.038, 14.756], [7.938, 5.31, 18.196], [4.495, 2.642, 23.322], [9.748, 6.604, 23.706], [0.999, 9.365, 21.936], [2.748, 3.791, 23.759], [7.374, 2.866, 17.829], [6.246, 1.35, 23.692], [9.548, 2.658, 19.634], [2.749, 10.48, 22.216], [0.991, 1.394, 21.737], [6.251, 10.481, 22.22], [4.494, 1.39, 21.736], [9.885, 8.208, 15.881], [9.75, 10.484, 22.222], [9.75, 9.048, 23.754], [9.78, 5.37, 20.072], [4.5, 9.363, 21.93], [7.999, 1.394, 21.74], [4.5, 7.896, 23.326], [0.85, 1.402, 19.58], [7.929, 1.47, 19.557], [0.996, 2.642, 23.326], [1.005, 6.899, 16.149], [6.243, 3.791, 23.749], [0.89, 6.636, 19.553], [8.036, 6.769, 19.6], [9.6, 4.133, 18.294], [8.001, 7.897, 23.327], [6.362, 5.609, 20.156], [6.247, 5.231, 22.225], [2.747, 5.232, 22.232], [4.278, 6.726, 16.445], [2.608, 5.652, 16.511], [0.999, 7.898, 23.331], [9.747, 1.352, 23.697], [1.481, 7.992, 18.031], [1.08, 0.138, 18.022], [6.316, 2.646, 20.097], [9.749, 5.234, 22.233], [8.002, 6.642, 21.744], [2.795, 9.619, 17.39], [9.74, 0.186, 20.071], [2.719, 0.589, 20.104], [7.999, 4.116, 21.939], [8.003, 9.365, 21.934], [2.479, 5.4, 19.728], [2.749, 6.603, 23.703], [7.559, 8.193, 18.32], [2.745, 1.349, 23.687], [0.998, 4.118, 21.944], [6.252, 6.601, 23.697], [4.593, 1.383, 19.682], [0.368, 9.902, 13.414], [4.494, 4.114, 21.934], [7.997, 2.645, 23.326], [9.746, 3.793, 23.759], [2.806, 4.199, 18.003], [1.179, 3.121, 18.485], [0.995, 6.645, 21.749], [4.604, 8.371, 17.482], [4.317, 0.381, 17.935], [4.896, 5.208, 17.542], [3.12, 1.844, 13.94], [7.486, 2.708, 15.633], [1.112, 7.398, 14.107], [2.555, 9.259, 13.779], [2.578, 7.481, 11.864], [3.638, 4.324, 13.28], [6.055, 8.092, 11.959], [6.557, 0.152, 13.442], [6.73, 0.696, 15.443], [0.946, 2.338, 15.218], [4.972, 6.278, 14.643], [9.699, 9.302, 18.112], [4.858, 9.268, 13.24], [6.302, 9.836, 17.615], [1.34, 5.736, 12.747], [9.903, 2.178, 11.834], [0.314, 5.712, 17.745]]}, "structure_after_r2SCAN": {"cell_angstrom": [10.5, 10.5, 29.0], "elements": "Si O O Si O O Si O O O O O O O O O O O Si Si O Si O O O O Si Si O O Si O O Si Si O Si O Si Si O O O O Si Si O O O O O O O Si Si O O O Si Si Si O O Si O O O Si O O O Si O O O O Hf O O O O Hf O O O O Hf O O O O O O Hf O Hf O O Hf O O O O Hf Hf Hf Hf Hf O Hf Hf Hf Hf O Hf Hf Hf O Hf O O O O Hf O Hf O O O O O O O O O O Hf O O Hf O Hf O O O O O O Ho O Gd O O Ho Ho O O O Ho O Ho Ho Gd O", "tags": "00100110100011011001000010011011101100100111100001101101110010010111010111121121111211222212122221221222112121112122112211122111221212221122211211111111111111111111", "positions_angstrom": [[9.808, 4.388, 6.037], [6.827, 3.411, 7.83], [6.105, 3.991, 14.325], [0.954, 9.727, 6.484], [6.502, 7.398, 5.488], [5.029, 6.748, 9.901], [2.959, 4.466, 9.16], [2.878, 5.903, 8.393], [8.608, 7.533, 9.83], [0.759, 0.532, 5.498], [5.803, 4.938, 6.04], [9.678, 7.114, 7.492], [5.554, 5.799, 12.249], [3.377, 2.184, 11.404], [9.866, 4.404, 7.651], [3.154, 8.381, 9.284], [2.481, 0.418, 15.612], [4.779, 7.23, 7.325], [6.358, 0.833, 6.472], [7.246, 0.678, 10.396], [8.28, 4.0, 5.642], [10.03, 7.358, 5.929], [0.396, 3.266, 5.544], [7.738, 0.859, 7.371], [6.094, 4.28, 10.266], [0.888, 8.255, 5.803], [6.811, 3.658, 6.234], [10.082, 7.225, 10.493], [2.638, 10.014, 11.277], [4.859, 0.7, 7.188], [10.442, 4.318, 9.185], [7.682, 8.843, 13.258], [1.345, 3.614, 12.432], [3.263, 0.778, 7.622], [5.83, 3.191, 9.082], [3.46, 4.869, 10.694], [3.914, 7.117, 8.668], [10.159, 9.804, 7.506], [2.843, 3.067, 12.684], [6.037, 6.415, 6.683], [4.265, 3.652, 8.649], [9.167, 3.097, 13.839], [6.193, 1.727, 9.664], [1.519, 3.795, 9.088], [5.025, 5.358, 10.779], [0.844, 1.93, 6.349], [7.196, 6.24, 7.842], [6.655, 10.052, 5.491], [10.175, 5.834, 5.362], [0.944, 1.317, 10.628], [0.162, 5.815, 9.921], [2.39, 1.992, 6.912], [0.676, 8.395, 10.176], [2.484, 1.044, 10.612], [7.415, 8.677, 5.885], [9.928, 7.085, 12.099], [9.533, 3.485, 10.172], [3.239, 0.927, 9.198], [9.21, 0.554, 8.018], [8.287, 7.394, 8.26], [2.393, 2.037, 15.358], [6.299, 2.237, 5.627], [8.869, 8.301, 5.241], [2.242, 8.545, 10.637], [10.222, 1.77, 7.549], [7.7, 1.306, 11.84], [6.476, 9.803, 10.75], [5.105, 5.063, 13.738], [7.6, 8.695, 7.528], [8.705, 0.484, 9.584], [2.43, 9.941, 7.152], [10.289, 3.671, 14.878], [2.668, 8.408, 15.727], [8.123, 0.612, 17.717], [3.079, 3.078, 16.325], [6.154, 9.288, 23.547], [6.05, 4.435, 18.63], [4.122, 3.446, 18.805], [2.655, 9.291, 23.549], [6.153, 0.363, 19.7], [9.689, 8.102, 19.517], [9.698, 8.557, 13.746], [9.427, 3.702, 16.257], [4.4, 6.885, 21.545], [0.383, 5.171, 14.626], [7.869, 5.537, 18.026], [4.398, 2.888, 23.121], [9.652, 6.849, 23.506], [0.902, 9.61, 21.736], [2.652, 4.036, 23.559], [7.299, 3.097, 17.687], [6.15, 1.595, 23.492], [9.466, 2.884, 19.455], [2.652, 10.725, 22.016], [0.894, 1.64, 21.536], [6.154, 10.726, 22.019], [4.398, 1.635, 21.535], [9.83, 8.44, 15.779], [9.653, 10.73, 22.022], [9.654, 9.293, 23.554], [9.693, 5.607, 19.896], [4.403, 9.608, 21.73], [7.902, 1.639, 21.54], [4.404, 8.142, 23.126], [0.758, 1.631, 19.406], [7.838, 1.714, 19.384], [0.9, 2.888, 23.126], [0.955, 7.156, 16.09], [6.147, 4.036, 23.549], [0.792, 6.878, 19.414], [7.944, 6.999, 19.42], [9.527, 4.375, 18.161], [7.905, 8.142, 23.126], [6.28, 5.843, 19.963], [6.15, 5.476, 22.025], [2.651, 5.477, 22.031], [4.207, 6.976, 16.335], [2.543, 5.898, 16.359], [0.903, 8.144, 23.131], [9.65, 1.597, 23.496], [1.422, 8.213, 17.923], [0.979, 0.357, 17.864], [6.223, 2.89, 19.92], [9.652, 5.479, 22.032], [7.905, 6.888, 21.544], [2.727, 9.856, 17.326], [9.641, 0.424, 19.88], [2.632, 0.785, 19.898], [7.903, 4.362, 21.739], [7.906, 9.61, 21.734], [2.38, 5.633, 19.559], [2.652, 6.849, 23.502], [7.469, 8.436, 18.165], [2.648, 1.594, 23.487], [0.901, 4.363, 21.744], [6.155, 6.846, 23.496], [4.501, 1.635, 19.504], [0.201, 10.082, 13.262], [4.398, 4.359, 21.734], [7.9, 2.89, 23.126], [9.65, 4.039, 23.558], [2.72, 4.45, 17.855], [1.117, 3.348, 18.346], [0.898, 6.89, 21.548], [4.518, 8.597, 17.405], [4.242, 0.634, 17.764], [4.794, 5.472, 17.424], [3.067, 1.951, 13.84], [7.461, 2.797, 15.567], [1.05, 7.589, 14.038], [2.467, 9.488, 13.736], [2.586, 7.519, 11.824], [3.649, 4.421, 13.243], [5.984, 8.142, 12.002], [6.486, 0.22, 13.411], [6.634, 0.814, 15.366], [0.865, 2.47, 15.055], [4.94, 6.441, 14.562], [9.592, 9.561, 17.964], [4.797, 9.38, 13.201], [6.212, 10.062, 17.497], [1.295, 5.857, 12.737], [9.872, 2.152, 11.839], [0.254, 5.932, 17.594]]}, "notes_on_the_results": {"known_limit": "Where our DFT code holds a lanthanide's 4f shell in the core, it uses pslibrary's PAW files with an added f projector. That projector was set by agreement with VASP, so a repeat in VASP isn't wholly independent. "}, "run_times": ["melt and quench of 2 cells with the learned potential PET-MAD, 64 runs (164 atoms): 2,476 to 5,236 s each on 4 vCPUs (AMD EPYC, Intel Xeon).", "r²SCAN relaxation in VASP, 128 runs (164 atoms): 1,748 to 6,874 s each on 16 vCPUs (AMD EPYC, Intel Xeon).", "HSE06 single point in VASP, 4 runs (164 atoms): 1,313 to 2,103 s each on 16 vCPUs (AMD EPYC, Intel Xeon)."]}